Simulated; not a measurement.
{"formula": "K2Na(CO3)(HCO3)·2H2O", "space_group": "Pnma", "property": "surface energy and band edges", "of": {"face": "(0 1 0)", "termination": "K, with O at 0.23 Å beneath it as cut"}, "method": {"name": "r²SCAN+rVV10 on a slab, with HSE06 for the band edges that are marked so", "program": "dft", "known_error": "In our tests on ten faces, ionisation energies were on average 0.4 eV off in HSE06 and 0.8 in r²SCAN, and up to 1.1 and 1.7 too low (MgO), and seven faces' affinities 0.3 and 0.4 eV off on average, and up to 0.9 and 1.2; the surface energy is untested."}, "notes": ["The cut parts a slightly buckled plane of atoms, and a face that ends in the whole plane can have very different values.", "The cut breaks 11.5 K–O (2.68 to 2.87 Å) and 3.8 Na–O (2.27 Å) bonds per nm², for the two new faces together.", "The slab is bare and stoichiometric. A learned potential (PET-OMat) chose its cut and starting positions, from which r²SCAN+rVV10 relaxed it, with its middle held. A reconstruction may have been missed.", "The remaining notes are on the crystal's structure and ground state.", "The gap in r²SCAN+rVV10 is typically 20 to 30% too narrow, by our tests."], "values": {"surface_energy_J_per_m2": 0.35, "ionisation_energy_eV": 4.93, "electron_affinity_eV": -0.08, "ionisation_energy_hse06_eV": 5.82, "electron_affinity_hse06_eV": -0.52, "tensile_surface_stress_averaged_over_directions_N_per_m": 0.2, "outer_atoms_move_out_from_slab_middle_A": {"K": -0.15}}, "structure": {"cell": {"a": 9.144, "b": 7.772, "c": 11.396}, "sites": [["K", "8d", 0.1984, 0.0115, 0.1174], ["Na", "4c", 0.4667, 0.25, 0.8376], ["H", "4c", 0.4983, 0.25, 0.5346], ["H", "8d", 0.0388, 0.622, 0.703], ["H", "8d", 0.0966, 0.113, 0.3804], ["C", "4c", 0.1668, 0.25, 0.8572], ["C", "4c", 0.3415, 0.25, 0.3748], ["O", "4c", 0.0202, 0.25, 0.8739], ["O", "4c", 0.2085, 0.25, 0.7517], ["O", "4c", 0.234, 0.25, 0.4476], ["O", "4c", 0.249, 0.25, 0.9458], ["O", "4c", 0.32, 0.25, 0.2633], ["O", "4c", 0.4751, 0.25, 0.4127], ["O", "8d", 0.0241, 0.0414, 0.34]], "relaxed_in": "r²SCAN+rVV10", "starting_structure": "a calculated one from the Materials Project", "slab": {"atoms": 216, "thickness_A": 23.3, "surface_cell": {"a": 9.14, "b": 11.4, "gamma": 90.0}}}, "ground_state": {"method": "r²SCAN+rVV10", "program": "dft", "energy_above_hull_meV_per_atom": 2, "magnetic_order": "none"}, "run_times": {"this_property": ["The learned potential PET-OMat, first guess at the structure, which DFT may not use (72 atoms): 25 s on 4 vCPUs (AMD EPYC).", "The learned potential PET-OMat, screening and relaxations of candidate slabs, 5 runs: from 8 s (at most 128 atoms) to 21 min (at most 200 atoms, 6 faces) on 16 vCPUs, summing to 39 min.", "r²SCAN+rVV10 relaxation in a fixed cell, 6 runs (cell with vacuum): from 38 s (72 atoms, 6 k-points, 11 steps) to 5.8 min (144 atoms, 4 k-points, 11 steps) on 16 vCPUs, summing to 11 min.", "r²SCAN+rVV10 single point, 12 runs: from 9 s (72 atoms, 24 k-points) to 1.7 min (144 atoms, 6 k-points, cell with vacuum) on 16 vCPUs, summing to 7.5 min.", "r²SCAN+rVV10 single point with band energies, 5 runs: from 6 s (72 atoms, 12 k-points, bands at 1 k-point) to 3.5 min (216 atoms, 6 k-points, bands at 12 k-points, cell with vacuum) on 16 vCPUs, summing to 7.0 min.", "HSE06 single point (72 atoms, 8 k-points): 23 s on 32 vCPUs (Intel Xeon).", "HSE06 single point, 3 runs (cell with vacuum): from 37 s (72 atoms, 4 k-points) to 2.6 min (144 atoms, 4 k-points) on 16 vCPUs (AMD EPYC), summing to 4.4 min.", "Together these used 18 vCPU-hours.", "These runs were for 3 cuts of its faces together."]}}